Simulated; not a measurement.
{"formula": "(NH4)2SrFe(CN)6", "space_group": "P2_1/c", "property": "electronic permittivity and Born charges", "method": {"name": "HSE06 perturbation theory, with the ions held, on the structure from r²SCAN+rVV10", "program": "dft", "known_error": "In our tests of HSE06 on 19 crystals without moments, the electronic permittivity was typically 2% from the measured one, and at worst 35% too low, but no tested crystal was molecular or hydrogen-bonded."}, "notes": ["The indices and the reflectance, at normal incidence, hold well below the gap and above the vibrations, and the polarisability is by Clausius and Mossotti's relation. A single permittivity is a mean over directions, and the single index and the reflectance follow from the mean electronic permittivity. The principal indices are listed lowest first, and the birefringence is their spread.", "Tensors have x along a and y in the plane of a and b, and a Born tensor is that of the atom at its site's listed position, with a row for each direction of the field. An element's sites are numbered in the structure's order.", "The structure's stability wasn't tested in HSE06.", "The remaining notes are on the crystal's structure and ground state.", "The gap in r²SCAN+rVV10 is typically 20 to 30% too narrow, by our tests."], "structure": {"cell": {"a": 7.386, "b": 7.401, "c": 13.087, "beta": 124.45}, "sites": [["Sr", "2a", 0, 0, 0], ["Fe", "2d", 0.5, 0, 0.5], ["C", "4e", 0.2775, 0.0268, 0.3326], ["C", "4e", 0.305, 0.6179, 0.0265], ["C", "4e", 0.4167, 0.2207, 0.5322], ["N", "4e", 0.1352, 0.0502, 0.2281], ["N", "4e", 0.1843, 0.6867, 0.0458], ["N", "4e", 0.238, 0.0369, 0.7499], ["N", "4e", 0.3627, 0.1423, 0.0523], ["H", "4e", 0.1174, 0.0003, 0.7627], ["H", "4e", 0.2075, 0.5255, 0.171], ["H", "4e", 0.2333, 0.1748, 0.7408], ["H", "4e", 0.389, -0.0058, 0.8254]], "relaxed_in": "r²SCAN+rVV10", "starting_structure": "a measured one from the Crystallography Open Database"}, "values": {"electronic_permittivity": 2.62, "refractive_index": 1.62, "principal_refractive_indices": [1.613, 1.617, 1.624], "birefringence": 0.011, "reflectance_below_the_gap": 0.056, "electronic_polarisability_Å3_per_formula_unit": 24.7, "electronic_permittivity_tensor": [[2.64, 0, 0.01], [0, 2.6, 0], [0.01, 0, 2.62]], "born_charges_e": [{"site": "Sr", "mean": 2.76, "tensor": [[2.74, -0.35, 0.27], [0.32, 2.75, 0.08], [-0.25, 0.19, 2.79]]}, {"site": "Fe", "mean": -2.35, "tensor": [[-2.3, 0.02, -0.1], [0.04, -2.29, 0.13], [0, 0, -2.47]]}, {"site": "C1", "mean": 0.97, "tensor": [[0.39, -0.1, 0.49], [-0.11, 0.32, -0.34], [0.45, -0.27, 2.21]]}, {"site": "C2", "mean": 0.88, "tensor": [[1.67, -0.7, -0.25], [-0.74, 0.64, 0.16], [-0.26, 0.15, 0.31]]}, {"site": "C3", "mean": 0.9, "tensor": [[0.69, -0.76, -0.16], [-0.74, 1.67, 0.27], [-0.18, 0.32, 0.33]]}, {"site": "N1", "mean": -1.46, "tensor": [[-0.98, 0.03, -0.35], [-0.05, -0.84, 0.25], [-0.3, 0.21, -2.56]]}, {"site": "N2", "mean": -1.36, "tensor": [[-1.97, 0.68, 0.28], [0.69, -1.3, 0], [0.3, 0.05, -0.83]]}, {"site": "N3", "mean": -0.7, "tensor": [[-0.76, 0.15, 0.13], [0.2, -0.68, 0.12], [-0.14, -0.13, -0.67]]}, {"site": "N4", "mean": -1.4, "tensor": [[-1.33, -0.69, -0.03], [-0.75, -2.0, 0.32], [0.01, 0.36, -0.86]]}, {"site": "H1", "mean": 0.49, "tensor": [[0.99, 0.16, 0.02], [0.1, 0.25, 0.02], [0.27, 0.05, 0.23]]}, {"site": "H2", "mean": 0.51, "tensor": [[0.51, 0.34, -0.41], [0.13, 0.33, -0.19], [-0.26, -0.29, 0.71]]}, {"site": "H3", "mean": 0.43, "tensor": [[0.24, -0.04, 0.02], [-0.08, 0.8, 0.06], [-0.06, 0.21, 0.24]]}, {"site": "H4", "mean": 0.54, "tensor": [[0.33, -0.13, 0.18], [-0.33, 0.58, -0.44], [0.29, -0.3, 0.72]]}]}, "ground_state": {"method": "r²SCAN+rVV10", "program": "dft", "energy_above_hull_meV_per_atom": 107, "magnetic_order": "none"}, "run_times": {"this_property": ["HSE06 single point (48 atoms, 4 k-points): 9 s on 16 vCPUs (AMD EPYC).", "HSE06 DFPT permittivity and Born charges with their ground state (48 atoms, 4 k-points, further k-points of its own for the field's response): 52 s on 16 vCPUs (AMD EPYC).", "Together these used 16 vCPU-minutes."]}}